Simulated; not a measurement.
{"formula": "Ca2Pt3AuSn4", "space_group": "P-4m2", "property": "electric field gradients and quadrupole couplings", "method": {"name": "r²SCAN", "program": "dft", "known_error": "These runs use's own PAW data, which differ from the ground state's."}, "notes": ["The gradients are for atoms at rest. Vzz is the tensor's principal value of largest size. A coupling is the size of eQVzz/h, for the isotope's tabulated quadrupole moment Q (Stone, IAEA, INDC(NDS)-0833, 2021). A site's number counts its element's sites in the structure's order.", "Spin–orbit coupling is left out, which can move the gradients at and beside Pt, Au and Sn. In our tests it moved some heavy elements' by next to nothing, and Bi's in Bi₂Se₃ by over half."], "structure": {"cell": {"a": 4.603, "c": 10.74}, "sites": [["Ca", "2g", 0, 0.5, 0.243], ["Pt", "1a", 0, 0, 0], ["Pt", "2g", 0, 0.5, 0.6267], ["Au", "1b", 0.5, 0.5, 0], ["Sn", "1c", 0.5, 0.5, 0.5], ["Sn", "1d", 0, 0, 0.5], ["Sn", "2g", 0, 0.5, 0.8686]], "relaxed_in": "r²SCAN", "starting_structure": "a calculated one from the Alexandria database"}, "values": {"sites": {"Ca": {"Vzz_1e21_V_per_m2": 0.59, "asymmetry": 0.6, "isotope": "43Ca", "quadrupole_coupling_size_MHz": 0.586, "highest_NQR_line_MHz": 0.121}, "Pt1": {"Vzz_1e21_V_per_m2": 1.27, "asymmetry": 0.0}, "Pt2": {"Vzz_1e21_V_per_m2": -2.98, "asymmetry": 0.35}, "Au": {"Vzz_1e21_V_per_m2": 2.59, "asymmetry": 0.0, "Vzz_axis": "along c", "isotope": "197Au", "quadrupole_coupling_size_MHz": 34.3, "highest_NQR_line_MHz": 17.1}, "Sn1": {"Vzz_1e21_V_per_m2": -7.5, "asymmetry": 0.0}, "Sn2": {"Vzz_1e21_V_per_m2": -8.09, "asymmetry": 0.0}, "Sn3": {"Vzz_1e21_V_per_m2": 4.12, "asymmetry": 0.42}}}, "ground_state": {"method": "r²SCAN", "program": "dft", "energy_above_hull_meV_per_atom": 60, "magnetic_order": "none"}, "notes_on_the_results": {"notes": ["By Löwdin's projections in the DFT code, Au's d orbitals hold 9.64 electrons, and dxy + dx²−y² − (dxz + dyz)/2 − dz² is 0.00, with z along the axis of Vzz. These counts move charge from anions to cations, so they compare only between sites with like neighbours, and to about 0.03 electron. A positive imbalance makes Vzz more positive, but uneven p orbitals, which aren't counted, often outweigh it.", "The gradient at Pt1 and Pt2 is what is left of large parts that cancel.", "The gradient at Au is less sure than the known error says. Those of linear gold(I) were 11 to 38% too small, and those of square-planar gold(III) up to 1.9 mm/s off, most of all where the measured one is near zero.", "At Ca, Pt1, Pt2, Sn1, Sn2 and Sn3, a coarser mesh of k-points may change the gradient by up to a quarter, or by 0.04 × 10²¹ V/m² where it is small.", "We haven't compared a gradient at Pt1 and Pt2 with measurement, so the known error doesn't cover it."]}, "run_times": {"this_property": ["r²SCAN single point with electric field gradients (10 atoms, 1,690 k-points): 4.8 min on 4 vCPUs (Intel Xeon).", "r²SCAN single point with electric field gradients on a coarser k-mesh as a check (10 atoms, 784 k-points): 56 s on 4 vCPUs (Intel Xeon).", "r²SCAN single point (10 atoms, 384 k-points): 45 s on 4 vCPUs (AMD EPYC).", "Together these used 26 vCPU-minutes."]}}